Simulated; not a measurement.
{"title": "Diffusion of Ga through Ti₂AlC, by Al vacancies", "series": ["Ga in conducting carbides, on a metal's site", "Guests in Ti₂AlC, on the Al site"], "method": "Plane-wave PAW DFT in our DFT code, in a neutral periodic cell of the ideal crystal, of fixed size, at 0 K, with no zero-point energy or spin–orbit coupling. The learned potential PET-OMat-S 1.0 proposed starting structures, and gives none of the values. r²SCAN relaxed them with quicker settings: a 2×2×2 k-mesh, a smearing of 0.2 eV, coarser grids, larger cores for a host's late metals, and plane waves that fade out around 390 eV. r²SCAN's energies are single points at those structures, on a 6×6×5 mesh (interpolated from a coarser one) with that cutoff at 390 eV and a search for lower electronic and magnetic states, and are extrapolated from a smearing of 0.1 eV to none. PBEsol, RPBE and optB86b-vdW gave single points on the coarse mesh, with spin only where r²SCAN has moments and with those structures stretched to each one's own lattice, and take r²SCAN's correction for the mesh. As a second code, VASP repeated r²SCAN's single points on the coarse mesh, at 600 eV and with its own PAW datasets, and takes the same correction. It's left out where its run seems to have lost the guest's moment, or didn't converge.", "search": "The potential found 8 forms and tried 37 paths between them. r²SCAN then made 4 relaxations, screened the saddles that could matter by single points, and made 4 climbing-image elastic bands, from bent starts. No saddle's vibrations were calculated. The search allows one vacancy, within 6.1 Å of the guest, and at most one host atom on a wrong site, so it leaves out clusters of vacancies. This is diffusion through the perfect lattice, while in a real film grain boundaries are often much faster.", "definitions": "The migration barrier is the highest saddle of the lowest path found on which the guest can travel without end, over the defect's lowest form. The pair has to travel as a whole, so the vacancy must also get round the guest, or leave it and come back. A binding energy is positive where the two attract. The activation energies are the highest saddle over the lone guest on its site, with and without the cost of making the vacancy, and hold at low temperature while few guests are paired. But where a vacancy costs less than the binding energy, most guests on these sites are paired in equilibrium, so the one with equilibrium vacancies counts from the pair, and equals the migration barrier. Clusters aren't allowed for. A guest that prefers another sort of site has to pay that difference too. A removed host atom joins its own pure element (hexagonal close-packed Ti; face-centred cubic Al; diamond), so energies for different sites aren't for one equilibrium. A relaxation volume is by how much the defect would swell the crystal at a fixed shape (which the bulk modulus also assumes), and directions are on the conventional cell's three axes.", "known_errors": "Against measurements, the main method's activation energies with equilibrium vacancies, taken at a pure element's chemical potential or midway between the two and not at these records' narrower limits, were 51% off on average (2.25 eV, and at worst 101% too high, for Mo in MoSi₂) for 10 cases in TiC, ZrC, NbC, NiAl, MoSi₂, TiSi₂, CoSi₂ and TiN, and 9 were too high. That misses our mark for the values. The other functionals erred alike. The cell's size and the search's limits explain a part. The rest, which wasn't tested, is probably that real samples are off stoichiometry, and diffuse by clusters of defects or along boundaries. So diffusion in a real film may be many decades faster. The barrier wasn't checked apart from the other terms. In tests, a final mesh 1.6 times as dense moved 9 barriers by 0.01 eV on average (0.4% of their size, and 0.03 eV at most), and 21 vacancies' formation energies by 0.03 eV on average (1.4% of their size, and 0.13 eV at most). Cells of twice the size moved 14 barriers by 0.09 eV on average (3.0% of their size, and 0.39 eV at most), and 12 vacancies' formation energies by 0.07 eV on average (2.3% of their size, and 0.29 eV at most). VASP in our DFT code's place moved 7 barriers by 0.01 eV on average (0.3% of their size, and 0.02 eV at most), and 4 vacancies' formation energies by 0.01 eV on average (0.3% of their size, and 0.02 eV at most). The search can miss a lower path or form. Of 53 routes that a test searched again, twice as hard and with other potentials, 4 ended with a saddle or a resting form over 0.1 eV lower, and 2 with one that much higher, by up to 23% of the barrier. Binding energies are less sure in proportion. The denser mesh moved 7 of them by 0.03 eV on average (9% of their size, and 0.06 eV at most), and the larger cells moved 10 by 0.04 eV (10%, and 0.14 eV at most).", "host": {"name": "Ti₂AlC", "structure": "layered MAX phase", "space_group": "P6_3/mmc (194)", "r²SCAN lattice constants, Å": [3.055, 3.055, 13.717], "r²SCAN bulk modulus, GPa": 147, "supercell": "128 sites, at least 12.22 Å from their images", "formation energy, eV per atom": {"r²SCAN": -0.83, "PBEsol": -0.77, "RPBE": -0.74, "optB86b-vdW": -0.77, "r²SCAN in VASP": -0.83}, "r²SCAN mean Bader charges, e": {"Ti": 1.45, "Al": -0.82, "C": -2.07}}, "values": {"migration barrier, eV": {"r²SCAN": 0.89, "PBEsol": 0.87, "RPBE": 0.82, "optB86b-vdW": 0.81, "r²SCAN in VASP": 0.89}, "vacancy's formation energy, eV": {"against pure Al": {"r²SCAN": 3.05, "PBEsol": 3.01, "RPBE": 2.76, "optB86b-vdW": 3.0, "r²SCAN in VASP": 3.04}}, "activation energy with equilibrium vacancies, eV": {"against pure Al": {"r²SCAN": 3.85, "PBEsol": 3.82, "RPBE": 3.52, "optB86b-vdW": 3.75, "r²SCAN in VASP": 3.84}}, "binding energy of the lowest pair, eV": {"r²SCAN": 0.08, "PBEsol": 0.06, "RPBE": 0.07, "optB86b-vdW": 0.06, "r²SCAN in VASP": 0.08}, "activation energy at a fixed concentration of vacancies, eV": {"r²SCAN": 0.8, "PBEsol": 0.81, "RPBE": 0.75, "optB86b-vdW": 0.75, "r²SCAN in VASP": 0.8}, "r²SCAN binding energy of a pair 5.29 Å apart, eV": 0.0, "the path's highest hop that moves the guest": {"in which": "the guest moves 3.08 Å", "its top over the lowest pair, eV": {"r²SCAN": 0.68, "PBEsol": 0.69, "RPBE": 0.65, "optB86b-vdW": 0.66, "r²SCAN in VASP": 0.67}}, "directions": "That barrier is for travel within the (0 0 1) plane or any equivalent. No way in all three dimensions was established. A vacancy that goes further than 6.1 Å from the guest wasn't tried, and might open more directions at that barrier.", "agreement": "r²SCAN, PBEsol, RPBE and optB86b-vdW put the migration barrier from 0.81 to 0.89 eV, a spread of 9% of r²SCAN's value."}, "rates": {"about": "Each is log₁₀ of a rate in s⁻¹, as ν exp(−E/kT) with that functional's energy. ν is 4 THz, the frequency in a sine-shaped well of the limiting hop's r²SCAN height, length and mass. That leaves out the entropy and the number of equivalent hops, which can add two or more decades, and an error of 0.1 eV is 0.75 decades at 400 °C.", "one pair's passages over the highest saddle": {"100 °C": {"r²SCAN": 0.6, "PBEsol": 0.8, "RPBE": 1.5, "optB86b-vdW": 1.6}, "400 °C": {"r²SCAN": 6.0, "PBEsol": 6.1, "RPBE": 6.5, "optB86b-vdW": 6.5}, "800 °C": {"r²SCAN": 8.4, "PBEsol": 8.5, "RPBE": 8.7, "optB86b-vdW": 8.8}}}, "the lowest form, in r²SCAN": {"form": "The guest is on a site of Al, 0.03 Å from its centre. Empty site: Al (3.1 Å from the guest).", "guest's nearest atoms' distances, Å": {"Ti": [2.85, 2.85, 2.86, 2.86, 2.88, 2.88], "Al": [3.05, 3.05, 3.08, 3.1, 3.14]}, "guest's Bader charge, e": -1.21, "guest's Bader volume, Å³": 25.7, "guest's moment, μB": 0.0, "relaxation volume, Å³": -1.0, "atoms around the guest (x y z from it, Å)": "Ti 1.51 -0.86 -2.25; Ti 1.51 -0.86 2.25; Ti -0.02 1.75 2.27; Ti -0.02 1.75 -2.27; Ti -1.55 -0.90 2.26; Ti -1.55 -0.90 -2.26; Al 1.52 2.64 0.00; Al -1.56 2.62 0.00; Al 3.08 0.02 0.00; Al -3.10 0.00 0.00; Al -1.59 -2.71 0.00"}, "the highest saddle, in r²SCAN": {"on a hop in which": "an atom of Al moves 3.11 Å", "that atom's nearest atoms' distances, Å": {"Al": [2.58, 2.95], "Ti": [2.67, 2.68, 3.02, 3.03, 3.07, 3.08]}, "guest's nearest atoms' distances, Å": {"Ti": [2.86, 2.86, 2.86, 2.86, 2.88, 2.88], "Al": [3.04, 3.05, 3.09, 3.11, 3.14]}, "guest's moment, μB": 0.0, "relaxation volume, Å³": 0.9, "atoms around the guest (x y z from it, Å)": "Ti -1.50 -0.89 2.26; Ti -1.50 -0.89 -2.26; Ti 0.03 1.75 2.27; Ti 0.03 1.75 -2.27; Ti 1.58 -0.88 2.24; Ti 1.58 -0.88 -2.24; Al -1.53 2.63 0.00; Al -3.05 0.02 0.00; Al 1.55 2.68 0.00; Al -1.55 -2.70 0.00; Al 3.12 0.28 0.00"}, "path": {"about": "Energies here are r²SCAN's with the quicker settings, over form A, which is the lowest with the final ones. These hops can be repeated without end, and each round advances the guest by 2.65 Å along [1 2 0] on average.", "forms": {"A": {"energy, eV": 0.0, "form": "The guest is on a site of Al, 0.03 Å from its centre. Empty site: Al (3.1 Å from the guest)."}, "B": {"energy, eV": 0.08, "form": "The guest is on a site of Al, 0.01 Å from its centre. Empty site: Al (5.3 Å from the guest)."}, "C": {"energy, eV": 0.09, "form": "The guest is on a site of Al, 0.01 Å from its centre. Empty site: Al (5.3 Å from the guest)."}}, "hops": [{"from": "A", "to": "B", "in which": "an atom of Al moves 3.11 Å", "top, eV": 0.87}, {"from": "B", "to": "A", "in which": "an atom of Al moves 3.11 Å", "top, eV": 0.87}, {"from": "A", "to": "C", "in which": "an atom of Al moves 3.1 Å", "top, eV": 0.83}, {"from": "C", "to": "A", "in which": "an atom of Al moves 3.1 Å", "top, eV": 0.83}, {"from": "A", "to": "A", "in which": "the guest moves 3.08 Å", "top, eV": 0.66}]}, "run_times": ["r²SCAN relaxation of the perfect supercell, in our DFT code (128 atoms): 74 s on 16 vCPUs (AMD EPYC).", "r²SCAN single points at the full cutoff, on the fine mesh with a search for lower electronic states, and on the coarse mesh, in our DFT code, 2 runs (127 to 128 atoms): 352 to 357 s each on 32 vCPUs (AMD EPYC).", "single points in PBEsol, RPBE, optB86b-vdW, in our DFT code, 2 runs (127 to 128 atoms): 167 to 175 s each on 8 vCPUs (AMD EPYC).", "relaxations of a reference crystal or molecule in each functional, in our DFT code, 10 runs (1 to 8 atoms): 4 to 217 s each on 8 vCPUs (AMD EPYC, Intel Xeon).", "a search for forms and paths with the learned potential PET-OMat-S 1.0, which only proposes structures (127 atoms): 416 s on 8 vCPUs (AMD EPYC).", "a stretch of the search for the lowest path, which is many r²SCAN relaxations and elastic bands, in our DFT code (127 atoms): 86 s on one H100.", "r²SCAN single points at the full cutoff, on the fine mesh with a search for lower electronic states, and on the coarse mesh, in our DFT code, 7 runs (127 to 128 atoms): 32 to 85 s each on one H100.", "single points in PBEsol, RPBE, optB86b-vdW, in our DFT code, 2 runs (127 to 128 atoms): 11 to 34 s each on one H100.", "a search for single sites' forms with the learned potential PET-OMat-S 1.0, which only proposes structures, 2 runs (127 to 128 atoms): 98 to 171 s each on 4 vCPUs (AMD EPYC, Intel Xeon).", "r²SCAN relaxations of one site, in our DFT code, 2 runs (127 to 128 atoms): 98 to 110 s each on 8 vCPUs (AMD EPYC, Intel Xeon 6975P-C)."]}